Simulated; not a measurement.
{"material": "amorphous Zr₄₄Hf₃₇Ta₁₉ oxide", "nominal_atomic_percent": {"Hf": 11.95, "O": 67.69, "Ta": 6.14, "Zr": 14.22}, "how_its_cells_were_made": "The learned potential PET-MAD-S 1.6 cooled 6 melts of about 100 atoms (starting temperature 4000 to 4500 K) at 89 to 290 K/ps, with its pressure corrected to DFT's, to 45% of their starting temperature, and then to 300 K in a few ps. VASP, in r²SCAN+rVV10 without spin, then relaxed each glass's atoms and volume at 0 K. Springs kept the hot anions from pairing. So fast a quench leaves more disorder than a real glass has, and the composition may really crystallise or unmix.", "cell": "Number 3 of 6. One cell's values scatter about the glass's.", "atoms_in_the_cell": {"Hf": 12, "O": 67, "Ta": 6, "Zr": 14}, "structure": {"method": "A learned potential's quench, last relaxed in r²SCAN+rVV10 by our DFT code.", "cubic_cell_side_angstrom": 10.536, "positions_angstrom": {"Hf": [[9.81, 8.14, 3.66], [5.69, 6.78, 7.45], [9.5, 7.8, 7.37], [7.21, 9.11, 9.41], [2.16, 6.37, 1.33], [5.79, 1.35, 10.26], [9.57, 4.87, 3.15], [0.41, 0.02, 2.04], [5.37, 7.13, 0.62], [1.69, 2.49, 6.88], [7.7, 4.65, 9.77], [7.1, 9.59, 2.16]], "O": [[2.81, 4.2, 4.62], [9.09, 8.56, 5.56], [9.16, 6.09, 9.9], [8.12, 5.17, 4.67], [7.27, 1.08, 1.76], [7.33, 0.55, 9.14], [6.23, 5.16, 8.59], [3.75, 2.93, 6.5], [9.34, 8.86, 9.23], [9.6, 1.43, 2.75], [8.05, 0.14, 4.27], [4.56, 3.39, 10.37], [8.0, 3.57, 2.63], [7.34, 8.2, 7.51], [1.68, 4.58, 0.29], [5.75, 7.7, 9.29], [4.08, 5.7, 1.3], [0.7, 7.7, 2.1], [5.69, 10.53, 6.58], [0.26, 9.44, 7.09], [2.51, 6.4, 6.34], [4.06, 1.13, 0.75], [3.23, 3.41, 2.17], [4.57, 10.45, 9.02], [5.86, 9.79, 0.5], [3.46, 9.53, 5.22], [0.24, 6.76, 4.74], [8.3, 0.06, 6.77], [9.23, 9.34, 1.92], [8.69, 5.91, 7.04], [10.38, 3.53, 1.9], [6.56, 5.44, 0.86], [7.18, 2.92, 0.2], [5.66, 2.32, 8.4], [5.67, 9.98, 3.72], [6.27, 2.56, 5.62], [2.91, 9.79, 2.33], [1.26, 5.23, 2.85], [9.84, 0.94, 0.16], [7.7, 8.25, 3.66], [9.54, 3.6, 10.1], [5.19, 5.01, 6.34], [1.96, 1.02, 9.78], [2.32, 9.24, 8.69], [0.52, 6.65, 7.88], [8.73, 2.38, 5.54], [8.16, 3.48, 7.82], [0.93, 9.5, 0.32], [5.5, 7.82, 2.52], [3.44, 7.91, 0.37], [0.08, 1.39, 7.53], [5.42, 2.66, 3.37], [6.05, 7.41, 5.42], [1.14, 1.83, 5.0], [3.83, 5.91, 8.66], [1.59, 1.62, 1.86], [1.1, 6.84, 10.18], [0.34, 9.86, 3.99], [0.26, 4.08, 7.34], [7.6, 8.09, 0.6], [2.58, 0.73, 7.11], [5.27, 5.11, 3.66], [3.03, 7.19, 3.57], [9.0, 6.57, 2.34], [0.02, 4.18, 4.78], [4.15, 8.12, 7.3], [2.4, 3.42, 8.68]], "Ta": [[4.79, 3.68, 5.04], [3.99, 8.99, 3.57], [1.99, 6.02, 4.64], [3.96, 10.05, 7.23], [8.98, 2.32, 1.08], [9.18, 4.25, 6.3]], "Zr": [[2.62, 2.65, 0.26], [0.37, 4.95, 9.33], [1.48, 3.06, 3.3], [9.81, 7.77, 0.55], [2.43, 7.25, 8.27], [4.4, 3.95, 8.26], [6.75, 6.45, 3.83], [10.06, 0.33, 5.69], [7.42, 2.0, 3.82], [0.48, 10.43, 8.93], [7.26, 1.72, 7.28], [5.15, 4.02, 1.76], [3.15, 9.94, 0.08], [7.1, 9.34, 5.51]]}}, "density": {"method": "The volume that VASP's r²SCAN+rVV10 gave after the learned potential's quench.", "known_error": "It was 4% from the measured density (root mean square) in 45 oxide glasses and dense films.", "g_per_cm3": 7.92}, "thermal_conductivity": {"method": "Calculated by the harmonic theory of Allen and Feldman, in r²SCAN+rVV10 without spin, by our plane-wave PAW DFT code. That relaxed the cell's atoms again at its volume, to 0.003 eV/Å, and found its force constants by perturbation theory, at 500 eV and Γ. They were interpolated to 4×4×4 wavevectors, with the long-ranged forces of the Born charges. A mode's diffusivity sums its couplings to the others by the heat flux, and we gave that sum's delta function a Gaussian's standard deviation of 1.2 meV, which is four spacings of the lower half of the modes. The modes have Bose–Einstein statistics, and the structure is frozen at every temperature. Anharmonicity, the long free paths of sound waves, any electrons' heat and a film's interfaces are left out.", "known_error": "It usually reads low, and it failed its check on films. For about 55 bulk oxide glasses at room temperature, it gave a median 0.8 of the measured value, and 0.65 to 1.1 for eight in ten. About a quarter of those were measured as diffusivities, which we multiplied by our own heat capacities. For 19 oxide and nitride films the median was 0.8 too, but that range was 0.5 to 1.6, and it predicted the changes between one laboratory's films no better than assuming none. In–Zn and In–Ga–Zn oxides read 0.45 to 0.75, and no oxide of Hf or Zr could be checked. Other temperatures are nearly unchecked, and the cold values can be much lower still, as Si₃N₄'s was at 100 K.", "cautions": ["Some of these results are doubtful; see the notes after them."], "at_300_k_w_per_m_k": 0.963, "along_x_y_and_z_at_300_k_w_per_m_k": [0.901, 0.975, 1.01], "by_temperature_w_per_m_k": {"100 K": 0.456, "150 K": 0.645, "200 K": 0.787, "250 K": 0.89, "300 K": 0.963, "400 K": 1.06, "500 K": 1.11, "600 K": 1.14}, "notes_on_the_results": {"cautions": ["In this cell, some interpolated modes away from Γ are imaginary, and are left out."]}}, "dielectric_response": {"method": "Perturbation theory in r²SCAN+rVV10 by our DFT code, on a shifted 2×2×2 mesh, with the ions' part from the harmonic modes at Γ. One soft mode can dominate that part in a cell.", "known_error": "These weren't themselves checked against measurements. In 356 oxide cells both constants were a median 2% above those of a method in VASP, whose static constant erred by about 25% against measured oxides. That one was 1.6 to 1.8 times too high for five of nine films with much La or Zr, and only 0.4 to 0.6 of the four highest measured constants, those of Nb₂O₅, SrTa₂O₆, LaLuO₃ and a bismuth borate.", "electronic_dielectric_constant": 4.82, "static_dielectric_constant": 43.1, "mean_born_charges_e": {"Hf": 5.11, "O": -2.55, "Ta": 5.9, "Zr": 5.28}}, "notes_on_the_results": {"remarks": ["1 of the 6 melts showed Bragg peaks at first, and ended amorphous only when cooled again, faster."]}, "run_times": ["r²SCAN+rVV10 relaxation, perturbation theory with a field and Allen–Feldman sums in our DFT code (99 atoms): 749 s on 16 vCPUs (AMD EPYC)."]}